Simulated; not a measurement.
{"formula": "Pt6InSb", "space_group": "P4/mmm", "property": "Mössbauer parameters", "of": {"nucleus": "121Sb"}, "method": {"name": "r²SCAN", "program": "dft", "known_error": "In our tests its isomer shifts missed 16 measured ones by 0.5 mm/s on average, and its quadrupole couplings missed 83 measured ones of various elements, three of them Sb's, by 10% in the median."}, "notes": ["The parameters are for atoms at rest. Velocities are for the γ ray of 37.13 keV. The coupling is eQVzz, for the ground level's tabulated quadrupole moment Q of −543 mb (Stone, IAEA, INDC(NDS)-0833, 2021).", "The isomer shift is against InSb, from the density at the nucleus by a straight line that is fitted to the measured shifts of 16 sites. In our tests that line put InSb itself at +0.47 mm/s, and not at zero. How well it ranks similar crystals hasn't been tested.", "Spin–orbit coupling is left out, which can move the gradients at and beside Pt, In and Sb. In our tests it moved some heavy elements' by next to nothing, and Bi's in Bi₂Se₃ by over half."], "values": {"sites": {"Sb": {"isomer_shift_mm_per_s": 0.65, "quadrupole_coupling_mm_per_s": -0.02, "Vzz_1e21_V_per_m2": 0.055, "asymmetry": 0, "Vzz_axis": "along c"}}}, "structure": {"cell": {"a": 4.028, "c": 8.067}, "sites": [["Pt", "1a", 0, 0, 0], ["Pt", "1b", 0, 0, 0.5], ["Pt", "4i", 0, 0.5, 0.2502], ["In", "1c", 0.5, 0.5, 0], ["Sb", "1d", 0.5, 0.5, 0.5]], "relaxed_in": "r²SCAN", "starting_structure": "a calculated one from the Alexandria database"}, "ground_state": {"method": "r²SCAN", "program": "dft", "energy_above_hull_meV_per_atom": 34, "magnetic_order": "none"}, "notes_on_the_results": {"notes": ["By Löwdin's projections, Sb's valence shell holds 1.66 s and 3.02 p electrons, of which the p orbital along the axis of Vzz holds 1.00 electrons, and the two across it 1.01 each on average. These counts move charge from anions to cations, so they compare only between sites with like neighbours, and to about 0.03 electron. In our tests an imbalance of under 0.2 electron followed the gradient poorly. In a few test crystals an s electron was worth about −19 mm/s of shift, and a p electron +1."]}, "run_times": {"this_property": ["r²SCAN single point with electric field gradients (8 atoms, 2,800 k-points): 16 s on 16 vCPUs (AMD EPYC).", "r²SCAN single point with electric field gradients (8 atoms, 1,440 k-points): 40 s on 4 vCPUs (AMD EPYC).", "r²SCAN single point (8 atoms, 648 k-points): 16 s on 4 vCPUs (AMD EPYC).", "Together these used 8.0 vCPU-minutes."]}}